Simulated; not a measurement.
{"formula": "CdZn4Se4S", "space_group": "Imm2", "property": "band gap's change with temperature", "method": {"name": "the non-adiabatic theory of Allen, Heine and Cardona, with r²SCAN's electrons and harmonic phonons from displaced atoms in a supercell, and a learned potential's thermal expansion", "program": "VASP 6.6.1, with our DFT code for the Born charges, the electronic permittivity and the expansion's effect on the gap; UPET 0.3.1 for the learned potentials; phonopy 4.13.0 to test the phonons; and our own scripts for the force constants, the longest polar waves, Fröhlich's estimate and the expansion", "known_error": "In our tests on tetrahedral group IV, III–V and II–VI semiconductors, 12 slopes near 300 K were typically 12% off measurement, mostly too gentle, and 15 zero-point shifts 40% off (most against the values in Miglio et al., arXiv:2011.12765), mostly too large in size, but other crystals may err far more: in LiH the method missed nearly all of the gap's measured fall from 0 to 300 K."}, "notes": ["Each shift, and each change of the cell, is from the static crystal, whose atoms are at rest. A band edge's shift is positive upward in energy. The edges' wave vectors are the ground state's, and a real or warm crystal may order its valleys otherwise. Excitons, spin–orbit coupling and the phonons' anharmonicity are left out.", "The thermal expansion is by the quasi-harmonic approximation to first order, in the learned potential PET-OMAD, on a structure that the potential relaxed and DFT didn't. Its strains are put on the cell that is given, and DFT gives their effect on the gap.", "Such potentials' expansions are typically 10 to 20% off measurement, and sometimes far more, and they often err on which axis expands more.", "The phonons were calculated in one supercell, of 80 atoms and with one wave vector for its electrons, and interpolated to a mesh of 18×18×18, with a correction for longer polar waves.", "The interpolation has the atoms' dipoles but not their quadrupoles, which overstates the piezoelectric coupling to sound, and can steepen the gap's fall by a few hundredths of a meV/K.", "Fröhlich's binding, αħω, is what the field of the polar phonons alone would give a carrier at its band edge, and is only for comparison. Its mass is the square of the mean of √m over directions and over the edge's bands, a polar phonon's energy from the edge.", "The gap at 300 K is the ground state's gap plus the shift, so it has that gap's error.", "The remaining notes are on the crystal's structure and ground state.", "The gap in r²SCAN is typically 20 to 30% too narrow, by our tests."], "values": {"slope_at_300_K_meV_per_K": -0.45, "zero_point_shift_meV": -87, "shift_at_300_K_meV": -184, "change_from_0_to_300_K_meV": -97, "band_gap_at_300_K_in_r²SCAN_eV": 1.57, "by_vibrations_at_a_fixed_lattice": {"slope_at_300_K_meV_per_K": -0.37, "zero_point_shift_meV": -69, "shift_at_300_K_meV": -152}, "by_thermal_expansion": {"slope_at_300_K_meV_per_K": -0.09, "zero_point_shift_meV": -18, "shift_at_300_K_meV": -32}, "valence_edge_at_a_fixed_lattice": {"at": "Γ", "slope_at_300_K_meV_per_K": 0.17, "zero_point_shift_meV": 42, "shift_at_300_K_meV": 79}, "conduction_edge_at_a_fixed_lattice": {"at": "Γ", "slope_at_300_K_meV_per_K": -0.19, "zero_point_shift_meV": -28, "shift_at_300_K_meV": -73}, "frohlich_coupling": {"hole": 0.93, "electron": 0.42}, "frohlich_binding_meV": {"hole": 29, "electron": 13}, "frohlich_mass_m_e": {"hole": 0.66, "electron": 0.13}, "mean_electronic_permittivity": 6.2, "mean_static_permittivity": 9.5, "mean_polar_phonon_meV": 31, "mean_phonon_meV": 20, "rms_displacement_along_one_axis_pm": {"S": {"0 K": 5.1, "300 K": 10.6}, "Zn": {"0 K": 4.9, "300 K": 11.6}, "Se": {"0 K": 4.2, "300 K": 10.1}, "Cd": {"0 K": 4.6, "300 K": 12.7}}, "volume_change_in_a_learned_potential_percent": {"0 K": 0.45, "300 K": 0.82}, "axes_change_at_300_K_in_a_learned_potential_percent": {"a": 0.24, "b": 0.22, "c": 0.36}}, "structure": {"cell": {"a": 4.03, "b": 20.11, "c": 5.722}, "sites": [["Cd", "2a", 0, 0, 0], ["Zn", "4d", 0, 0.203, 0.0213], ["Zn", "4d", 0, 0.4007, 0.0198], ["Se", "4d", 0, 0.105, 0.2758], ["Se", "4d", 0, 0.3016, 0.2743], ["S", "2b", 0, 0.5, 0.2309]], "relaxed_in": "r²SCAN", "starting_structure": "a calculated one from the Materials Project"}, "ground_state": {"method": "r²SCAN", "program": "our DFT code", "energy_above_hull_meV_per_atom": 13, "band_gap_eV": 1.75, "magnetic_order": "none"}, "notes_on_the_results": {"notes": ["A second learned potential, PET-MAD, gives its own expansion, likewise of a structure that it relaxed, which moves the gap by −17 meV at 0 K and −35 meV at 300 K, with a slope of −0.097 meV/K.", "Halving that mesh moves the shifts at 0 and 300 K by 15 and 10 meV, and the slope by 0.02 meV/K.", "In VASP's runs for the vibrations, the gap between the wave vectors of the ground state's edges is 1.75 eV before any shift."]}, "run_times": {"this_property": ["Our DFT code, r²SCAN single point, 8 runs (10 atoms): from 13 s (60 k-points) to 21 s (160 k-points) on 4 vCPUs (AMD EPYC), summing to 2.5 min.", "Our DFT code, r²SCAN DFPT permittivity and Born charges with their ground state (10 atoms, 60 k-points, 405-point k-mesh for the density and further k-points of its own for the field's response): 77 s on 16 vCPUs (AMD EPYC).", "The learned potential PET-OMAD, relaxation, and quasi-harmonic phonons in supercells (10-atom unit cell): 84 s on 4 vCPUs (AMD EPYC).", "Our DFT code, r²SCAN single point with band energies, 7 runs (10 atoms, 40 k-points, bands at 39 k-points): 15 to 17 s each on 4 vCPUs (AMD EPYC), summing to 1.9 min.", "The learned potential PET-MAD, relaxation, and quasi-harmonic phonons in supercells (10-atom unit cell): 1.9 min on 4 vCPUs (AMD EPYC)."]}}